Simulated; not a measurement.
{"formula": "Ca2PdPt3Ge4", "space_group": "P-4m2", "property": "plasma frequency and Fermi velocity", "method": {"name": "r²SCAN", "program": "The DFT code and BoltzTraP2 26.3.1", "known_error": "In our tests on 28 metals, its plasma frequencies missed the measured ones by 13% in the median and were mostly too high, most of all in the magnets Fe and FeSn, at 1.7 and 2.6 times the measured."}, "notes": ["BoltzTraP2 interpolated the bands from 276 irreducible k-points. The sums over the Fermi surface are at 300 K, without spin–orbit coupling. The plasma frequency is Drude's, unscreened. All electrons are taken to have one mean free path λ, which isn't calculated. Correlations that make electrons heavier are left out."], "values": {"plasma_frequency_eV": 4.74, "rms_fermi_velocity_1e5_m_per_s": 6.15, "resistivity_times_mean_free_path_1e-16_ohm_m2": 13.8, "lowest_plasma_frequency_eV": 2.52, "highest_plasma_frequency_eV": 5.53, "resistivity_times_mean_free_path_along_best_axis_1e-16_ohm_m2": 10.1, "resistivity_times_mean_free_path_along_worst_axis_1e-16_ohm_m2": 51.8}, "structure": {"cell": {"a": 4.313, "c": 10.093}, "sites": [["Ca", "2g", 0, 0.5, 0.2527], ["Pd", "1a", 0, 0, 0], ["Pt", "1b", 0.5, 0.5, 0], ["Pt", "2g", 0, 0.5, 0.6271], ["Ge", "1c", 0.5, 0.5, 0.5], ["Ge", "1d", 0, 0, 0.5], ["Ge", "2g", 0, 0.5, 0.8712]], "relaxed_in": "r²SCAN", "starting_structure": "a calculated one from the Alexandria database"}, "ground_state": {"method": "r²SCAN", "program": "dft", "energy_above_hull_meV_per_atom": 0, "magnetic_order": "none"}, "notes_on_the_results": {"notes": ["The plasma frequency is 5.53 eV in the ab plane and 2.52 along c, with a root mean square of 4.74. On their own k-mesh, these sums have 0.43 states per eV and atom at the Fermi level.", "The resistivity times λ is 10.1 × 10⁻¹⁶ Ω m² in the ab plane and 51.8 along c, with a harmonic mean of 13.8."]}, "run_times": {"this_property": ["r²SCAN single point with band energies (10 atoms, 256 k-points, bands at 50 k-points): 38 s on 4 vCPUs (AMD EPYC).", "r²SCAN single point with band energies, 4 runs (10 atoms, 256 k-points): from 17 s (bands at 126 k-points) to 34 s (bands at 320 k-points) on 16 vCPUs (AMD EPYC), summing to 1.7 min.", "BoltzTraP2, band interpolation and Boltzmann transport, 3 runs (10 atoms, 7 bands): from 4 s (50 irreducible k-points) to 6 s (276 irreducible k-points) on 4 vCPUs (AMD EPYC), summing to 16 s.", "Together these used 31 vCPU-minutes."]}}